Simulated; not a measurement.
{"formula": "CuAu3", "space_group": "Pm-3m", "property": "relaxed structure and formation energy", "method": {"name": "r²SCAN", "program": "our DFT code", "known_error": "On alloys and other crystals with few anions or none in our tests, it missed measured formation enthalpies by 0.05 eV per atom and volumes by 1.5% on average."}, "notes": ["A learned potential took the relaxation's first steps, and DFT finished it. No distortion of lower symmetry was looked for, except any that an order of spins or orbitals brings, so the crystal may be unstable against one.", "The values with spin–orbit coupling rest on a further run, with no atom moved. All the others leave it out. In our tests on six compounds, our DFT code and VASP differed by 0.01 eV per atom on average in the coupling's effect on the formation energy.", "The hull is built from a list of measured and predicted phases of these elements, in the same method. Most of those were relaxed by a learned potential and then loosely by DFT, which in a few left the potential's cell as it was.", "In our tests the cohesive energies of 22 transition metals missed by 0.4 eV per atom on average, and a compound carries its elements' errors in proportion.", "The states at the Fermi level are averaged over about 0.1 eV.", "The formation energy is relative to fcc Cu and fcc Au.", "A real form can lie above another if it is made at high pressure or temperature. DFT can also misrank two forms, as r²SCAN puts rutile above anatase, and hcp Co above bcc."], "values": {"formation_energy_eV_per_atom": -0.021, "energy_above_hull_meV_per_atom": 13, "cohesive_energy_eV_per_atom": 3.56, "band_gap_eV": 0.0, "states_at_fermi_level_per_eV_per_atom": 0.27, "unenhanced_sommerfeld_coefficient_mJ_per_K2_per_mol_of_atoms": 0.64, "density_g_per_cm3": 16.85, "volume_Å3_per_atom": 16.12, "magnetic_order": "none", "formation_energy_with_spin_orbit_eV_per_atom": -0.033, "band_gap_with_spin_orbit_eV": 0.0, "states_at_fermi_level_with_spin_orbit_per_eV_per_atom": 0.27, "dimensions_of_bonding": 3, "is_polar": false, "nearest_neighbours_Å": {"Cu–Au": 2.84}, "neighbours": {"Cu": "12 Au at 2.84 Å [cuboctahedron]", "Au": "4 Cu at 2.84 Å and 8 Au at 2.84 Å [cuboctahedron]"}, "lowest_mixture_of_other_formulas": [{"formula": "CuAu2", "space_group": "I4/mmm", "share_of_atoms": 0.75, "formation_energy_eV_per_atom": -0.046, "structure_is_from": "Alexandria"}, {"formula": "Au", "share_of_atoms": 0.25}], "energy_above_that_mixture_meV_per_atom": 13}, "measured": ["Measured at an unlisted temperature: a = 3.980 Å (Kubiak and Janczak, Journal of Alloys and Compounds, 1991; COD 1510492). The relaxed volume is 2.3% larger.", "The measured temperature of disordering is about 500 K (quoted by Ozoliņš et al., arXiv:cond-mat/9710225, 1997).", "Measured: band gap 0 eV (ordered L1_2, metallic, no gap).", "Measured on Au3Cu (phase not stated): formation enthalpy -0.0417 eV/atom (298 K).", "Measured on Au3Cu (phase not stated): formation enthalpy -16.1 kJ/mol (298 K).", "Measured on Au3Cu (phase not stated): formation enthalpy -16.1 kJ/mol, or -0.0417 eV/atom (298 K).", "Measured: volume 15.76 Å³/atom (diffraction).", "Measured: volume 17.07 Å³/atom (diffraction).", "Measured: volume 15.58 Å³/atom (diffraction)."], "structure": {"cell": {"a": 4.01}, "sites": [["Cu", "1a", 0, 0, 0], ["Au", "3c", 0, 0.5, 0.5]], "relaxed_in": "r²SCAN", "before_relaxation": {"source": "a measured one from the Crystallography Open Database", "space_group": "Pm-3m", "cell": {"a": 3.98}, "sites": [["Cu", "1a", 0, 0, 0], ["Au", "3c", 0, 0.5, 0.5]]}}, "notes_on_the_results": {"notes": ["Another structure of this formula, one from Alexandria in space group P4/mmm, lies 10 meV per atom below the crystal. That structure has a formation energy of −0.032 eV per atom and 16.0 Å³ per atom, and is listed with 4 atoms in its primitive cell. On its own mesh of k-points, that structure's gap is zero in r²SCAN.", "The relaxed crystal is itself among the listed phases, one from the Materials Project, and the Materials Project or the COD lists a sample in its space group.", "No lower state came from starting with parallel spins."]}, "run_times": {"relaxation_and_ground_state": ["Our DFT code, r²SCAN single point, 4 runs (4 atoms): from 3 s (128 k-points, spin-polarised) to 12 s (500 k-points, spin-polarised, light settings) on 4 vCPUs (AMD EPYC), summing to 23 s.", "Our DFT code, r²SCAN relaxation, 2 runs (4 atoms): 14 s (9×9×9 k-mesh, 5 steps) and 30 s (3,456 k-points, 4 steps) on 4 vCPUs.", "Our DFT code, r²SCAN single point with band energies (4 atoms, 686 k-points, bands at 140 k-points): 5 s on 4 vCPUs (AMD EPYC).", "Our DFT code, r²SCAN single point with density of states (4 atoms, 2,000 k-points): 21 s on 4 vCPUs (Intel Xeon).", "Our DFT code, r²SCAN+SOC single point with density of states (4 atoms, 2,000 k-points): 16 s on 16 vCPUs (AMD EPYC).", "Together these used 10 vCPU-minutes."]}}